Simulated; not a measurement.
{"formula": "ZnVF6", "space_group": "P-1", "property": "band gap and magnetic moments under pressure", "method": {"name": "r²SCAN+U (U = 1 eV on V), from cells of slightly less and more volume with the shape and atoms relaxed, at 0 K", "program": "dft", "known_error": "In our tests of r²SCAN on nine mostly stiff crystals without moments, the gap's dE/d ln V was on average 1.0 eV from the measured one and its dE/dP 7 meV per GPa, though a soft crystal's error per GPa can be many times that, and those tests say nothing of a magnet's slopes."}, "notes": ["The remaining notes are on the crystal's structure and ground state.", "In our tests on five chlorides and bromides, the gap in r²SCAN with a U was up to 1.5 eV too narrow. We have tested no fluoride, whose gap may be several eV too narrow.", "r²SCAN+U can choose the wrong magnetic order, or give one to a crystal that really has none.", "A U can give moments to a compound with one d electron that really has none, as it does the metal SrVO₃, and VO₂, whose ions really pair.", "With a U, an order of the d orbitals can distort a crystal far more than it really does."], "caution": "Some of these results are doubtful; see the notes after them.", "values": {"gap_slope_with_pressure_meV_per_GPa": -41.5, "gap_slope_with_log_volume_eV": 0.95, "least_direct_gap_slope_with_log_volume_eV": 0.11, "log_moment_slope_with_log_volume": 0.0, "hydrostatic_bulk_modulus_GPa": 22.9}, "structure": {"cell": {"a": 5.01, "b": 5.016, "c": 5.332, "alpha": 62.79, "beta": 62.13, "gamma": 60.52}, "sites": [["Zn", "1a", 0, 0, 0], ["V", "1h", 0.5, 0.5, 0.5], ["F", "2i", 0.1365, 0.7385, 0.7426], ["F", "2i", 0.268, 0.6219, 0.2577], ["F", "2i", 0.3834, 0.1448, 0.7347]], "relaxed_in": "r²SCAN+U (U = 1 eV on V)", "starting_structure": "a calculated one from the Materials Project"}, "ground_state": {"method": "r²SCAN+U", "program": "dft", "energy_above_hull_meV_per_atom": 0, "band_gap_eV": 1.36, "magnetic_order": "ferromagnetic", "kind_of_order_is_decided_in_this_method": false}, "notes_on_the_results": {"notes": ["With 2% less and more volume (steps of 0.02 in ln V), and the shape and atoms relaxed, in the same magnetic order, the pressure changes by +0.49 and −0.43 GPa, which is a bulk modulus of 22.9 GPa. Each 1% of volume changes a by 0.53%, b by 0.54% and c by 0.13%, and the angles too.", "The r²SCAN+U gap changes by −19 meV when squeezed and by +19 meV when stretched, so dE/d ln V is 0.95 eV and dE/dP is −41.5 meV per GPa.", "The least direct gap changes by −2 meV when squeezed and by +2 meV when stretched, so its dE/d ln V is 0.11 eV and its dE/dP is −4.9 meV per GPa.", "The integral of the spin density's size, which is 0.14 μB per atom, changes by −0.01% when squeezed and by +0.01% when stretched, so d ln m/d ln V is 0.00. The net moment doesn't change.", "A slope of under 1 eV in the volume is within the method's error, so even its sign is unsure.", "The remaining notes are on the crystal's structure and ground state.", "The crystal's relaxation began in space group R-3 with 8 atoms in the primitive cell, and didn't keep that symmetry.", "The magnetic order is undecided, since the lowest states are too close to rank with confidence.", "The gap depends on the order: in r²SCAN+U and on the same k-points, another state, with opposed spins and no net moment, has a gap that is 0.06 eV wider."]}, "run_times": {"this_property": ["r²SCAN+U relaxation in a fixed cell, 9 runs (8 atoms, 448 k-points, spin-polarised): from 18 s (1 step) to 66 s (7 steps) on 16 vCPUs (AMD EPYC), summing to 6.8 min.", "r²SCAN+U single point with band energies, 3 runs (8 atoms, 448 k-points, bands at 113 k-points, spin-polarised): 13 to 20 s each on 16 vCPUs (AMD EPYC), summing to 50 s.", "Together these used 2.0 vCPU-hours."]}}